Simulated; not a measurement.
{"formula": "AgAlSeS", "space_group": "I2_12_12_1", "property": "band gap under pressure", "method": {"name": "r²SCAN, from cells of slightly less and more volume with the shape and atoms relaxed, at 0 K", "program": "dft", "known_error": "In our tests of r²SCAN on nine mostly stiff crystals without moments, the gap's dE/d ln V was on average 1.0 eV from the measured one and its dE/dP 7 meV per GPa, though a soft crystal's error per GPa can be many times that."}, "notes": ["The remaining notes are on the crystal's structure and ground state.", "r²SCAN puts Cu's and Ag's filled d levels too high, so such a compound's gap is typically 0.6 to 1.1 eV too narrow, and can close."], "values": {"gap_slope_with_pressure_meV_per_GPa": 50.8, "gap_slope_with_log_volume_eV": -3.2, "least_direct_gap_slope_with_log_volume_eV": -3.4, "hydrostatic_bulk_modulus_GPa": 62.9}, "structure": {"cell": {"a": 5.763, "b": 5.96, "c": 10.63}, "sites": [["Ag", "4c", 0, 0.25, 0.1068], ["Al", "4c", 0, 0.25, 0.6213], ["Se", "4a", 0.2801, 0, 0.25], ["S", "4b", 0.25, 0.5515, 0]], "relaxed_in": "r²SCAN", "starting_structure": "a calculated one from the Open Quantum Materials Database"}, "ground_state": {"method": "r²SCAN", "program": "dft", "energy_above_hull_meV_per_atom": 4, "band_gap_eV": 2.09, "magnetic_order": "none"}, "notes_on_the_results": {"notes": ["With 2% less and more volume (steps of 0.02 in ln V), and the shape and atoms relaxed, the pressure changes by +1.32 and −1.20 GPa, which is a bulk modulus of 62.9 GPa. Each 1% of volume changes a by 0.39%, b by 0.22% and c by 0.39%.", "The r²SCAN gap changes by +65 meV when squeezed and by −63 meV when stretched, so dE/d ln V is −3.20 eV and dE/dP is 50.8 meV per GPa.", "The least direct gap changes by +70 meV when squeezed and by −67 meV when stretched, so its dE/d ln V is −3.40 eV and its dE/dP is 54.1 meV per GPa."]}, "run_times": {"this_property": ["r²SCAN relaxation in a fixed cell, 6 runs (8 atoms, 240 k-points): from 8 s (2 steps) to 17 s (5 steps) on 16 vCPUs (AMD EPYC), summing to 71 s.", "r²SCAN single point with band energies, 3 runs (8 atoms, 72 k-points, bands at 57 k-points): 10 to 19 s each on 4 vCPUs (AMD EPYC), summing to 46 s.", "Together these used 22 vCPU-minutes."]}}